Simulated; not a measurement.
{"formula": "GaSbTe3", "space_group": "P2_1/m", "property": "spin–orbit splittings at the band edges", "method": {"name": "r²SCAN with spin–orbit coupling", "program": "dft", "known_error": "In our tests on 11 semiconductors with no atom heavier than tellurium, r²SCAN's split-off energies were typically 5% under the measured ones (in Carrier and Wei, arXiv:cond-mat/0403409), while its gaps are usually too narrow, and its spin splittings have had only one test against measurement (Sakano et al., arXiv:1205.3005)."}, "notes": ["The bands, and so the gap, were made self-consistent with spin–orbit coupling, with no atom moved.", "The crystal has an inversion, which with time reversal keeps every level twofold, so no band's spins are split.", "Coordinates of k are in the reciprocal axes of the conventional cell.", "The remaining notes are on the crystal's structure and ground state.", "Without spin–orbit coupling, a narrow gap in r²SCAN+rVV10 of a compound of Sb, Te, Hg or Tl can be too wide as well as too narrow."], "structure": {"cell": {"a": 6.896, "b": 4.231, "c": 11.515, "beta": 98.62}, "sites": [["Ga", "2e", 0.0194, 0.25, 0.2578], ["Sb", "2e", 0.4421, 0.25, 0.8255], ["Te", "2e", 0.1213, 0.25, 0.6342], ["Te", "2e", 0.3933, 0.25, 0.3248], ["Te", "2e", 0.7932, 0.25, 0.0538]], "relaxed_in": "r²SCAN+rVV10", "starting_structure": "a calculated one from the Alexandria database"}, "values": {"r²SCAN_gap_without_the_coupling_eV": 0.24, "r²SCAN_gap_with_the_coupling_eV": 0.19, "valence_top_at": "near k = (0, 0.19, 0)", "conduction_bottom_at": "Γ", "valence_spin_splitting_meV": 0, "valence_spin_splitting_coefficient_α_eV_Å": 0, "conduction_spin_splitting_meV": 0, "conduction_spin_splitting_coefficient_α_eV_Å": 0}, "ground_state": {"method": "r²SCAN+rVV10", "program": "dft", "energy_above_hull_meV_per_atom": 45, "magnetic_order": "none"}, "notes_on_the_results": {"notes": ["Without the coupling, neither edge is a threefold level that lies clear of the other bands, so no split-off energy is given."]}, "run_times": {"this_property": ["r²SCAN single point, 2 runs (10 atoms): 9 s (30 k-points) and 19 s (126 k-points) on 4 vCPUs (AMD EPYC).", "r²SCAN single point with band energies, 2 runs (10 atoms, 72 k-points): 9 s (bands at 52 k-points) and 12 s (bands at 129 k-points) on 16 vCPUs (AMD EPYC).", "r²SCAN single point with band energies, 3 runs (10 atoms, 72 k-points): from 17 s to 26 s (both of those: bands at 26 k-points) on 4 vCPUs (AMD EPYC), summing to 60 s.", "r²SCAN+SOC single point with band energies (10 atoms, 48 k-points, with a search for the band edges over many further k-points): 15 s on 16 vCPUs (AMD EPYC).", "Together these used 15 vCPU-minutes."]}}